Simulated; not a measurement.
{"formula": "LaMg3Pd", "space_group": "P2_1/m", "property": "optical response and colour of a metal", "method": {"name": "r²SCAN", "program": "dft", "known_error": "In our tests on 21 metals, its reflectance near 633 nm missed the measured one by 4 percentage points in the median, but by 19 to 28 in copper, TiN and AuAl₂, and in an earlier test by 38 in VN."}, "notes": ["The spectrum is that of independent particles, without local fields or spin–orbit coupling. The free electrons' damping isn't calculated, but taken as 0.1 eV. The transitions between bands are smeared by 0.1 eV, and their lifetimes, which would smooth peaks and dips, are left out.", "A reflectance is a flat surface's at normal incidence, and the colour is that of its mirror reflection in daylight. They and ε are means over polarisations. The film is free-standing and has that mean ε, and the sunlight is AM1.5G. The sphere is far smaller than the wavelength, and a value for a range is a mean over photon energy.", "r²SCAN misplaces the f levels of La, so the transitions from or to them are unreliable.", "The lowest plasmon is taken as the first energy at which ε₁ rises through zero with an ε₂ under 2, or under 5 if that zero is sharp. The strongest peak of energy loss can lie far higher. Over 8 eV ε₁ often grazes zero, so the plasmon can be many eV wide, and another zero could have counted. Its energy hasn't been tested against measurement."], "structure": {"cell": {"a": 5.665, "b": 5.999, "c": 7.496, "beta": 110.47}, "sites": [["La", "2e", 0.0821, 0.25, 0.3794], ["Mg", "2e", 0.0421, 0.25, 0.8866], ["Mg", "4f", 0.48, 0.5051, 0.1989], ["Pd", "2e", 0.6625, 0.25, 0.5307]], "relaxed_in": "r²SCAN", "starting_structure": "a calculated one from the Alexandria database"}, "values": {"unscreened_plasma_energy_of_free_electrons_eV": 3.45, "least_unscreened_plasma_energy_over_polarisations_eV": 3.07, "polarisation_of_plasmon_and_onset": "in the direction in which the crystal conducts best", "lowest_plasmon_eV": 9.85, "interband_onset_eV": null, "reflectance_percent": {"450 nm": 59, "550 nm": 64, "633 nm": 68, "650 nm": 68}, "permittivity_at_633_nm": {"ε1": -12, "ε2": 16}, "interband_ε2": {"0.5 eV": 80, "0.75 eV": 62, "1 eV": 51, "1.25 eV": 34, "1.5 eV": 26, "2 eV": 15, "3 eV": 7.8, "5 eV": 4.0}, "plasmonic_quality_−ε1/ε2_at_633_nm": 0.75, "colour_CIELAB": {"L*": 84, "a*": 0, "b*": 5, "C*": 5}, "sunlight_absorbed_by_an_opaque_piece_percent": 33, "daylight_through_a_10_nm_film_percent": 29, "width_of_hyperbolic_range_eV": 0.0, "absorption_of_a_small_sphere_in_water_um2_per_um3": {"400 to 700 nm": 22, "700 to 1350 nm": 4.3}, "mean_interband_ε2_from_800_to_2500_nm": 49}, "ground_state": {"method": "r²SCAN", "program": "dft", "energy_above_hull_meV_per_atom": 47, "magnetic_order": "none"}, "notes_on_the_results": {"notes": ["The free electrons' plasma energy is 3.45 eV (3.9 at 10° from c, 3.4 along b and 3.1 at 31° from a). The plasmon is given for light polarised in the direction in which the crystal conducts best. With the transitions between bands, the lowest plasmon lies at 9.85 eV, where that polarisation's ε₁ rises through zero and ε₂, with the free electrons' part, is 0.69.", "For light polarised in the direction in which the crystal conducts best, the ε₂ of the transitions between bands is already over 1 at 0.3 eV, the lowest energy that is looked at, so no onset is given. A clear window, in which it stays under 1 just above the plasmon, is looked for only where the plasmon lies under 5 eV.", "At 633 nm, by axis, ε is −15 + 16i along b, −14 + 16i at 34° from a and −7.4 + 16i at 55° from c. Depending on the polarisation, the reflectance runs from 61 to 72%, a contrast of 11 points.", "The absorption of a small sphere of it in water has no strong, clear peak between 0.5 and 5 eV, but rises to 131 μm² per μm³ by 5 eV. The sphere's plasmon needs ε₁ near −3.5 and a small ε₂.", "From 0.54 eV to 0.69 eV, ε₁ is negative for one polarisation and positive for another. But to count as hyperbolic it has to be larger in size than ε₂ in both, and no such range is 0.05 eV wide. Within that stretch it comes nearest at 0.60 eV, where ε is −36 + 77i at 5° from c and 2.4 + 74i along b."]}, "run_times": {"this_property": ["r²SCAN single point with independent-particle optics (10 atoms, 252 k-points, 126-point k-mesh for the optics, 161 bands, k·p interpolation between the k-points): 48 s on 16 vCPUs (AMD EPYC)."]}}